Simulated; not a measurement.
{"formula": "Sr2Zn7", "space_group": "R-3m", "property": "optical response and colour of a metal", "method": {"name": "r²SCAN", "program": "dft", "known_error": "In our tests on 21 metals, its reflectance near 633 nm missed the measured one by 4 percentage points in the median, but by 19 to 28 in copper, TiN and AuAl₂, and in an earlier test by 38 in VN."}, "notes": ["The spectrum is that of independent particles, without local fields or spin–orbit coupling. The free electrons' damping isn't calculated, but taken as 0.1 eV. The transitions between bands are smeared by 0.1 eV, and their lifetimes, which would smooth peaks and dips, are left out.", "A reflectance is a flat surface's at normal incidence, and the colour is that of its mirror reflection in daylight. They and ε are means over polarisations. The film is free-standing and has that mean ε, and the sunlight is AM1.5G. The sphere is far smaller than the wavelength, and a value for a range is a mean over photon energy.", "The lowest plasmon is taken as the first energy at which ε₁ rises through zero with an ε₂ under 2, or under 5 if that zero is sharp. The strongest peak of energy loss can lie far higher. Over 8 eV ε₁ often grazes zero, so the plasmon can be many eV wide, and another zero could have counted. Its energy hasn't been tested against measurement."], "structure": {"cell": {"a": 5.601, "c": 38.829}, "sites": [["Sr", "6c", 0, 0, 0.3489], ["Sr", "6c", 0, 0, 0.4474], ["Zn", "3a", 0, 0, 0], ["Zn", "6c", 0, 0, 0.1133], ["Zn", "6c", 0, 0, 0.2197], ["Zn", "9d", 0.5, 0, 0.5], ["Zn", "18h", 0.1669, 0.8331, 0.726]], "relaxed_in": "r²SCAN", "starting_structure": "a calculated one from the Alexandria database"}, "values": {"unscreened_plasma_energy_of_free_electrons_eV": 4.23, "least_unscreened_plasma_energy_over_polarisations_eV": 3.13, "polarisation_of_plasmon_and_onset": "across c", "lowest_plasmon_eV": 11.29, "interband_onset_eV": null, "reflectance_percent": {"450 nm": 64, "550 nm": 62, "633 nm": 69, "650 nm": 71}, "permittivity_at_633_nm": {"ε1": -13, "ε2": 15}, "interband_ε2": {"0.5 eV": 127, "0.75 eV": 61, "1 eV": 36, "1.25 eV": 36, "1.5 eV": 26, "2 eV": 14, "3 eV": 9.2, "5 eV": 4.3}, "plasmonic_quality_−ε1/ε2_at_633_nm": 0.86, "colour_CIELAB": {"L*": 84, "a*": 3, "b*": -1, "C*": 3}, "sunlight_absorbed_by_an_opaque_piece_percent": 28, "daylight_through_a_10_nm_film_percent": 26, "width_of_hyperbolic_range_eV": 0.0, "absorption_of_a_small_sphere_in_water_um2_per_um3": {"400 to 700 nm": 17, "700 to 1350 nm": 3.7}, "mean_interband_ε2_from_800_to_2500_nm": 49}, "ground_state": {"method": "r²SCAN", "program": "dft", "energy_above_hull_meV_per_atom": 46, "magnetic_order": "none"}, "notes_on_the_results": {"notes": ["The free electrons' plasma energy is 4.23 eV (4.7 across c and 3.1 along c). The plasmon is given for light polarised across c, where the crystal conducts best. With the transitions between bands, the lowest plasmon lies at 11.29 eV, where that polarisation's ε₁ rises through zero and ε₂, with the free electrons' part, is 0.67.", "For light polarised across c, the ε₂ of the transitions between bands is already over 1 at 0.3 eV, the lowest energy that is looked at, so no onset is given. A clear window, in which it stays under 1 just above the plasmon, is looked for only where the plasmon lies under 5 eV.", "At 633 nm, depending on the polarisation, it reflects 67% across c and 74% along c, a contrast of 7 points.", "The absorption of a small sphere of it in water has no strong, clear peak between 0.5 and 5 eV, but rises to 123 μm² per μm³ by 5 eV. The sphere's plasmon needs ε₁ near −3.5 and a small ε₂."]}, "run_times": {"this_property": ["r²SCAN single point with independent-particle optics (18 atoms, 242 k-points, 121-point k-mesh for the optics, 232 bands, k·p interpolation between the k-points): 51 s on 16 vCPUs (AMD EPYC)."]}}